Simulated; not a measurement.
{"formula": "Fe3Pt3Cu2", "space_group": "Immm", "property": "plasma frequency and Fermi velocity", "method": {"name": "r²SCAN", "program": "The DFT code and BoltzTraP2 26.3.1", "known_error": "In our tests on 28 metals, its plasma frequencies missed the measured ones by 13% in the median and were mostly too high, most of all in the magnets Fe and FeSn, at 1.7 and 2.6 times the measured."}, "notes": ["BoltzTraP2 interpolated the bands from 322 irreducible k-points. The sums over the Fermi surface are at 300 K, without spin–orbit coupling. The plasma frequency is Drude's, unscreened. All electrons are taken to have one mean free path λ, which isn't calculated. Correlations that make electrons heavier are left out.", "These are the figures of the magnetic order that is given, and can change much with that order.", "The remaining notes are on the crystal's structure and ground state.", "r²SCAN puts the magnetic metals Cr, Fe and Co too low in energy beside many of their compounds, so one that has been made can seem unstable, most of all where that element is among its competing phases.", "r²SCAN can give a metal moments that are too large, or that the real one lacks, and can choose the wrong order."], "values": {"plasma_frequency_eV": 5.3, "rms_fermi_velocity_1e5_m_per_s": 5.8, "resistivity_times_mean_free_path_1e-16_ohm_m2": 11.7, "lowest_plasma_frequency_eV": 4.88, "highest_plasma_frequency_eV": 5.75, "resistivity_times_mean_free_path_along_best_axis_1e-16_ohm_m2": 9.96, "resistivity_times_mean_free_path_along_worst_axis_1e-16_ohm_m2": 16.0, "spin_polarisation_of_current_percent": 42}, "structure": {"cell": {"a": 3.708, "b": 3.793, "c": 15.189}, "sites": [["Fe", "2a", 0, 0, 0], ["Fe", "4j", 0.5, 0, 0.3713], ["Pt", "2c", 0.5, 0.5, 0], ["Pt", "4j", 0.5, 0, 0.1288], ["Cu", "4i", 0, 0, 0.2506]], "relaxed_in": "r²SCAN", "starting_structure": "a calculated one from the Alexandria database"}, "ground_state": {"method": "r²SCAN", "program": "dft", "energy_above_hull_meV_per_atom": 51, "magnetic_order": "ferromagnetic"}, "notes_on_the_results": {"notes": ["The plasma frequency is 5.75 eV along a, 5.24 along b and 4.88 along c, with a root mean square of 5.30.", "The resistivity times λ is 9.96 × 10⁻¹⁶ Ω m² along a, 10.7 along b and 16.0 along c, with a harmonic mean of 11.7.", "The mean plasma frequency is 4.46 eV for the majority spin and 2.86 eV for the minority spin, which add in squares. In these sums the two spins have 0.16 and 0.27 states per eV and atom, with root-mean-square velocities of 8.01 and 3.95 × 10⁵ m/s. With one relaxation time, the current's spin polarisation is 42%, in favour of the majority spin."]}, "run_times": {"this_property": ["r²SCAN single point with band energies, 3 runs (8 atoms, 1,176 k-points, spin-polarised): from 26 s (bands at 128 k-points) to 32 s (bands at 320 k-points) on 16 vCPUs (AMD EPYC), summing to 89 s.", "BoltzTraP2, band interpolation and Boltzmann transport, 2 runs (8 atoms, 13 bands): 41 s (128 irreducible k-points) and 46 s (322 irreducible k-points) on 4 vCPUs (AMD EPYC).", "Together these used 30 vCPU-minutes."]}}